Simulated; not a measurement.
{"material": "amorphous BeSiO₃ on 4H-SiC", "family": "amorphous insulators on GaN and silicon carbide", "design": {"channel": "4H-SiC", "host": "Be", "guest": "Si", "share": 0.5, "nitrogen": 0}, "what": "one cell of amorphous BeSiO₃", "formula": "Be26O78Si26", "method": "Quenched from the melt with the learned potential PET-MAD, which also gave the vibrations, and relaxed with its cell in r²SCAN (our DFT code). The gap with vibrations is from one snapshot, so its difference from the gap at rest is noisy. A gap is at Γ. It passes over one filled level for every 20 anions, and up to as many empty ones that are spread over fewer than ten atoms. The optical permittivity is from r²SCAN in VASP.", "check_against_measurements": {"summary": "Barriers for holes were compared with 18 photoemission values from three groups, mostly of simple oxides on GaN. A change of insulator within one group's values was 0.63 eV off, against 1.03 eV for predicting no change, but among the metal oxides alone it was hardly better than predicting no change. Barriers for electrons failed the same check (1.6 eV off, no better than no change), and oxynitrides, the interface's own dipole and the other properties are unchecked.", "properties": {"barrier for holes": {"bar": "missed, with an error in a change of 0.63 eV, where 0.5 was allowed and predicting no change gives 1.03", "least_change_taken_as_resolved": "0.65 eV"}}, "failed": {"barrier for electrons": "an error in a change of 1.63 eV, against a bar of 0.50 and 1.60 for predicting no change"}}, "known_limit": "Against 12 measured cases on GaN and SiC, ten of this method's conduction edges were within about 0.8 eV, as often high as low. MgO's was about 3 eV too low, and that of an oxide of Al and Ti 1.5 eV too high. So a change in the barrier for electrons between insulators was no better than predicting none.", "caveats": ["By our own rule, a cell is partly crystallised if its cations' strongest Bragg peak is over half a perfect crystal's. Glassy ones have 0.15 to 0.4 of it, and some lie between.", "The hybrid's gaps of these glasses can miss those of real films by about 2 eV either way. Silica's is 9.9 eV against a measured 8.9 (Afanas'ev and Stesmans, 2000), and MgO's barriers on GaN are 2.3 eV for holes and 0.1 for electrons, against a measured 1.2 and 2.8 (Supardan and colleagues, 2019)."], "quench_ps": 14.4, "partly_crystallised": false, "density_g_cm3": 2.225, "optical_permittivity_zz": 2.269, "gap_ev": {"r2scan": 5.287, "hse06": 6.437, "dielectric_dependent_pbe0": 9.136, "dielectric_dependent_pbe0_with_vibrations": 8.509}, "cations": {"Be": {"anions_around": 3.192, "median_bond_angstrom": 1.577}, "Si": {"anions_around": 4.0, "median_bond_angstrom": 1.619}}, "largest_force_left_ev_angstrom": 0.045, "structure_from_learned_potential": {"lattice_angstrom": [[11.866, 0.0, 0.0], [0.0, 11.866, 0.0], [0.0, 0.0, 11.866]], "sites_fractional": [["Be", 0.4974, 0.4154, 0.3145], ["Si", 0.3252, 0.9393, 0.4946], ["Si", 0.9346, 0.4128, 0.8444], ["O", 0.127, 0.0382, 0.8232], ["O", 0.1959, 0.4638, 0.4473], ["Si", 0.8175, 0.6406, 0.9053], ["Be", 0.4376, 0.1048, 0.9448], ["O", 0.3668, 0.813, 0.5039], ["Si", 0.9824, 0.5512, 0.2773], ["O", 0.5203, 0.4754, 0.2014], ["O", 0.0304, 0.5177, 0.5883], ["Si", 0.6017, 0.8259, 0.2128], ["O", 0.7883, 0.7366, 0.8089], ["O", 0.336, 0.6642, 0.806], ["Si", 0.1595, 0.383, 0.199], ["O", 0.3104, 0.6431, 0.3673], ["Be", 0.5632, 0.5966, 0.2327], ["O", 0.3038, 0.872, 0.1709], ["O", 0.7176, 0.6198, 0.5253], ["O", 0.9227, 0.4824, 0.3708], ["O", 0.0007, 0.9925, 0.0356], ["O", 0.073, 0.1036, 0.4068], ["Si", 0.5829, 0.5468, 0.9224], ["Be", 0.3993, 0.7131, 0.429], ["Si", 0.088, 0.1433, 0.2751], ["O", 0.1815, 0.0587, 0.2174], ["O", 0.946, 0.9348, 0.7355], ["Si", 0.6799, 0.814, 0.7877], ["O", 0.0253, 0.7439, 0.6516], ["Si", 0.9085, 0.0555, 0.1112], ["O", 0.8261, 0.9695, 0.1697], ["O", 0.7096, 0.164, 0.8525], ["Be", 0.8427, 0.394, 0.4132], ["O", 0.6588, 0.1263, 0.2966], ["O", 0.1324, 0.272, 0.274], ["O", 0.707, 0.9473, 0.7811], ["Si", 0.3359, 0.6136, 0.9311], ["O", 0.2768, 0.6945, 0.0255], ["O", 0.734, 0.7863, 0.2306], ["O", 0.1836, 0.8937, 0.9885], ["O", 0.6788, 0.5912, 0.3026], ["O", 0.9254, 0.1372, 0.819], ["Be", 0.3243, 0.6179, 0.6891], ["Si", 0.0807, 0.0318, 0.5214], ["O", 0.5466, 0.0206, 0.9196], ["O", 0.4685, 0.6037, 0.9687], ["Si", 0.1785, 0.3925, 0.9444], ["Be", 0.5307, 0.467, 0.6936], ["Be", 0.2352, 0.2847, 0.7319], ["Si", 0.2413, 0.9461, 0.2662], ["Be", 0.58, 0.3954, 0.1117], ["Be", 0.0794, 0.6359, 0.6296], ["Si", 0.2908, 0.8281, 0.043], ["O", 0.5883, 0.8024, 0.8872], ["O", 0.8261, 0.816, 0.5707], ["O", 0.2713, 0.4466, 0.2476], ["O", 0.3282, 0.981, 0.363], ["O", 0.0342, 0.7896, 0.1425], ["O", 0.4986, 0.3611, 0.7586], ["O", 0.904, 0.698, 0.9874], ["Be", 0.8725, 0.8854, 0.4466], ["O", 0.8169, 0.4168, 0.5435], ["O", 0.7774, 0.9529, 0.3866], ["Be", 0.5529, 0.3301, 0.4975], ["Be", 0.7291, 0.7288, 0.5881], ["O", 0.8887, 0.6238, 0.1989], ["O", 0.6985, 0.6038, 0.9685], ["O", 0.8676, 0.5333, 0.8401], ["Be", 0.4425, 0.2656, 0.6909], ["Be", 0.9407, 0.7024, 0.1038], ["O", 0.5855, 0.4455, 0.5615], ["Be", 0.5391, 0.6519, 0.6981], ["Be", 0.6403, 0.6306, 0.4193], ["O", 0.517, 0.6504, 0.4451], ["O", 0.1821, 0.3435, 0.0713], ["O", 0.5913, 0.8949, 0.0941], ["O", 0.6135, 0.0493, 0.4967], ["O", 0.574, 0.4165, 0.9703], ["Si", 0.0435, 0.7847, 0.2831], ["O", 0.8557, 0.3253, 0.9152], ["Si", 0.8364, 0.1912, 0.9054], ["O", 0.9835, 0.9287, 0.5191], ["Be", 0.3217, 0.1996, 0.8646], ["Be", 0.484, 0.5392, 0.509], ["O", 0.9478, 0.3691, 0.7197], ["Si", 0.0137, 0.0545, 0.7578], ["Si", 0.6357, 0.0591, 0.8138], ["O", 0.924, 0.8279, 0.3338], ["O", 0.0572, 0.4736, 0.1939], ["Be", 0.7151, 0.4913, 0.5506], ["O", 0.4047, 0.0261, 0.5634], ["O", 0.4016, 0.8662, 0.9747], ["Be", 0.2073, 0.0087, 0.9138], ["Be", 0.9258, 0.4342, 0.6139], ["O", 0.556, 0.0889, 0.71], ["Be", 0.5112, 0.3305, 0.8867], ["O", 0.5768, 0.918, 0.3124], ["Be", 0.77, 0.661, 0.2456], ["O", 0.4994, 0.2339, 0.5691], ["O", 0.8376, 0.139, 0.0291], ["O", 0.4479, 0.229, 0.9261], ["O", 0.5869, 0.559, 0.7827], ["Si", 0.6741, 0.2627, 0.2862], ["O", 0.4433, 0.5772, 0.6371], ["O", 0.2095, 0.595, 0.6304], ["Si", 0.9472, 0.8485, 0.6322], ["O", 0.0443, 0.1041, 0.6307], ["O", 0.5245, 0.7165, 0.2066], ["O", 0.3375, 0.2069, 0.7287], ["O", 0.1997, 0.3685, 0.6471], ["O", 0.0626, 0.6556, 0.3216], ["Si", 0.1618, 0.4729, 0.5775], ["O", 0.1982, 0.9671, 0.5405], ["O", 0.1437, 0.8665, 0.3214], ["O", 0.6451, 0.2995, 0.1597], ["Be", 0.0653, 0.8891, 0.0501], ["O", 0.2711, 0.4936, 0.9346], ["O", 0.6231, 0.7566, 0.6741], ["Be", 0.8198, 0.8891, 0.2657], ["O", 0.9727, 0.1337, 0.2065], ["Si", 0.5326, 0.8897, 0.9749], ["O", 0.4176, 0.4579, 0.4145], ["O", 0.5695, 0.3194, 0.3673], ["Si", 0.6567, 0.0142, 0.3713], ["O", 0.0538, 0.4355, 0.9099], ["O", 0.2161, 0.2896, 0.8637], ["Si", 0.5171, 0.0959, 0.5786], ["Si", 0.2955, 0.5112, 0.3663], ["O", 0.7865, 0.3043, 0.3442], ["O", 0.315, 0.078, 0.9279]]}, "structure_after_r2scan": {"lattice_angstrom": [[11.904, -0.122, 0.002], [-0.122, 11.754, -0.073], [0.002, -0.073, 11.803]], "sites_fractional": [["Be", 0.492, 0.4125, 0.3073], ["Si", 0.3262, 0.9317, 0.5113], ["Si", 0.9347, 0.4174, 0.8438], ["O", 0.1255, 0.0283, 0.8282], ["O", 0.1953, 0.4665, 0.4445], ["Si", 0.8174, 0.6467, 0.904], ["Be", 0.4362, 0.1051, 0.9407], ["O", 0.3628, 0.8037, 0.5272], ["Si", 0.9792, 0.5485, 0.2746], ["O", 0.5173, 0.471, 0.1938], ["O", 0.0279, 0.5151, 0.5861], ["Si", 0.605, 0.8225, 0.208], ["O", 0.7856, 0.7394, 0.8059], ["O", 0.3427, 0.6704, 0.8029], ["Si", 0.1596, 0.3856, 0.1944], ["O", 0.3112, 0.6498, 0.3694], ["Be", 0.5627, 0.5928, 0.225], ["O", 0.3031, 0.8642, 0.1793], ["O", 0.7176, 0.6207, 0.5212], ["O", 0.918, 0.4815, 0.3692], ["O", 0.0076, 0.9936, 0.0398], ["O", 0.0881, 0.1099, 0.4176], ["Si", 0.5831, 0.5487, 0.9187], ["Be", 0.4004, 0.7147, 0.4385], ["Si", 0.1022, 0.1431, 0.2837], ["O", 0.1977, 0.0587, 0.2307], ["O", 0.9411, 0.9365, 0.7377], ["Si", 0.6781, 0.8165, 0.7861], ["O", 0.0217, 0.7439, 0.6506], ["Si", 0.918, 0.0564, 0.118], ["O", 0.8308, 0.9699, 0.1709], ["O", 0.7168, 0.1641, 0.8665], ["Be", 0.8361, 0.3931, 0.4104], ["O", 0.6524, 0.1213, 0.293], ["O", 0.144, 0.2741, 0.2728], ["O", 0.7066, 0.9509, 0.7803], ["Si", 0.3392, 0.6144, 0.9262], ["O", 0.2779, 0.6902, 0.0242], ["O", 0.7363, 0.7837, 0.2268], ["O", 0.1866, 0.8901, 0.9943], ["O", 0.6756, 0.5883, 0.299], ["O", 0.9315, 0.1406, 0.8289], ["Be", 0.3236, 0.6241, 0.6845], ["Si", 0.0866, 0.0342, 0.53], ["O", 0.5454, 0.0225, 0.918], ["O", 0.47, 0.6046, 0.9662], ["Si", 0.1789, 0.3929, 0.9369], ["Be", 0.5261, 0.4688, 0.6882], ["Be", 0.2293, 0.2799, 0.7261], ["Si", 0.2468, 0.9406, 0.2776], ["Be", 0.5761, 0.3905, 0.1041], ["Be", 0.0769, 0.6357, 0.629], ["Si", 0.2921, 0.8246, 0.0486], ["O", 0.5859, 0.8034, 0.8853], ["O", 0.825, 0.8188, 0.5693], ["O", 0.2681, 0.4581, 0.2405], ["O", 0.3354, 0.9659, 0.3772], ["O", 0.0351, 0.7899, 0.1461], ["O", 0.4908, 0.3631, 0.7525], ["O", 0.9012, 0.7101, 0.9875], ["Be", 0.8721, 0.8887, 0.448], ["O", 0.8115, 0.416, 0.5414], ["O", 0.778, 0.9548, 0.3869], ["Be", 0.548, 0.3282, 0.4917], ["Be", 0.7266, 0.7309, 0.5859], ["O", 0.8875, 0.6206, 0.1955], ["O", 0.6986, 0.607, 0.9664], ["O", 0.8703, 0.539, 0.8406], ["Be", 0.4354, 0.2649, 0.6848], ["Be", 0.9392, 0.7047, 0.1043], ["O", 0.5816, 0.4457, 0.5554], ["Be", 0.5338, 0.6552, 0.6979], ["Be", 0.6391, 0.6317, 0.4159], ["O", 0.5179, 0.6542, 0.4444], ["O", 0.1808, 0.3472, 0.0653], ["O", 0.5983, 0.8979, 0.0927], ["O", 0.6132, 0.0481, 0.4968], ["O", 0.574, 0.4167, 0.964], ["Si", 0.0422, 0.7847, 0.2869], ["O", 0.8608, 0.3316, 0.9229], ["Si", 0.8436, 0.1953, 0.9165], ["O", 0.9853, 0.9324, 0.5215], ["Be", 0.3181, 0.196, 0.8595], ["Be", 0.4828, 0.5399, 0.5047], ["O", 0.9387, 0.3688, 0.719], ["Si", 0.0143, 0.0544, 0.7651], ["Si", 0.6396, 0.0639, 0.8173], ["O", 0.9229, 0.8271, 0.3365], ["O", 0.0525, 0.4683, 0.1923], ["Be", 0.7116, 0.4919, 0.5474], ["O", 0.4104, 0.0176, 0.5796], ["O", 0.4035, 0.8677, 0.9834], ["Be", 0.2079, 0.0027, 0.9168], ["Be", 0.921, 0.4324, 0.6118], ["O", 0.5663, 0.1022, 0.7119], ["Be", 0.5063, 0.3329, 0.8797], ["O", 0.5783, 0.9098, 0.3132], ["Be", 0.7692, 0.6572, 0.2426], ["O", 0.4943, 0.2315, 0.5641], ["O", 0.8523, 0.1481, 0.0419], ["O", 0.4443, 0.2301, 0.9201], ["O", 0.5855, 0.561, 0.7785], ["Si", 0.6663, 0.259, 0.2802], ["O", 0.4402, 0.5767, 0.633], ["O", 0.2062, 0.5956, 0.6324], ["Si", 0.9458, 0.8498, 0.6328], ["O", 0.0492, 0.1073, 0.6398], ["O", 0.527, 0.712, 0.1949], ["O", 0.3315, 0.2035, 0.7224], ["O", 0.1946, 0.3647, 0.6416], ["O", 0.0605, 0.6539, 0.3213], ["Si", 0.1592, 0.4721, 0.5754], ["O", 0.2001, 0.9656, 0.5522], ["O", 0.142, 0.8675, 0.3301], ["O", 0.6381, 0.2932, 0.1525], ["Be", 0.0678, 0.8878, 0.0535], ["O", 0.2761, 0.491, 0.9223], ["O", 0.6208, 0.7589, 0.671], ["Be", 0.8213, 0.8885, 0.2656], ["O", 0.9855, 0.1266, 0.2193], ["Si", 0.534, 0.8917, 0.9756], ["O", 0.4149, 0.4603, 0.4074], ["O", 0.5618, 0.3162, 0.3607], ["Si", 0.6563, 0.0114, 0.371], ["O", 0.0579, 0.4418, 0.9018], ["O", 0.2103, 0.2844, 0.8588], ["Si", 0.5204, 0.0954, 0.5819], ["Si", 0.2941, 0.5167, 0.3632], ["O", 0.7782, 0.3036, 0.3392], ["O", 0.3144, 0.0751, 0.9253]]}, "run_times": ["r²SCAN and HSE06 on the channel's crystal in our DFT code (8 atoms): 8 s on 16 vCPUs (Intel Xeon).", "melt, quench and vibrations of the glass with PET-MAD, 6 runs (130 atoms): 3,384 to 3,526 s each on 4 vCPUs (AMD EPYC).", "r²SCAN relaxation of the glass in our DFT code, 6 runs (130 atoms): 120 to 765 s each on 16 vCPUs (AMD EPYC, Intel Xeon).", "levels of the glass in our DFT code, once with HSE06 and twice with dielectric-dependent PBE0, 6 runs (130 atoms): 273 to 659 s each on 16 vCPUs (AMD EPYC, Intel Xeon).", "melt and quench of the insulator on the channel with PET-MAD, 10 runs (300 atoms): 1,298 to 2,126 s each on 16 vCPUs (AMD EPYC).", "r²SCAN relaxation of the stack in our DFT code, 10 runs (396 atoms): 150 to 310 s each on 16 vCPUs (AMD EPYC, Intel Xeon)."]}